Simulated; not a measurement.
{"formula": "MgCu3Zn2", "space_group": "P6_3/mmc", "property": "relaxed structure and formation energy", "method": {"name": "r²SCAN", "program": "dft", "known_error": "On alloys and other crystals with few anions or none in our tests, it missed measured formation enthalpies by 0.05 eV per atom and volumes by 1.5% on average. Its competing phases and elements may have used any of our builds. Put on one zero, their energies agreed within 0.13 meV per atom in nine of ten, but about one magnetic run in fifty ended in another state."}, "notes": ["A learned potential took the relaxation's first steps, and DFT finished it. No distortion of lower symmetry was looked for, except any that an order of spins or orbitals brings, so the crystal may be unstable against one.", "The hull is built from a list of measured and predicted phases of these elements, in the same method. Most of those were relaxed by a learned potential and then loosely by DFT, which in a few left the potential's cell as it was.", "In our tests the cohesive energies of 22 transition metals missed by 0.4 eV per atom on average, and a compound carries its elements' errors in proportion.", "The states at the Fermi level are averaged over about 0.1 eV.", "A label such as Cu1 counts that element's sites, in the structure's order.", "The formation energy is relative to hcp Mg, fcc Cu and hcp Zn.", "Our list of phases has no other structure of this formula, so none was compared."], "structure": {"cell": {"a": 4.16, "c": 10.882}, "sites": [["Mg", "2b", 0, 0, 0.25], ["Cu", "2a", 0, 0, 0], ["Cu", "4f", "1/3", "2/3", 0.1329], ["Zn", "4f", "1/3", "2/3", 0.594]], "relaxed_in": "r²SCAN", "before_relaxation": {"source": "a calculated one from the Alexandria database", "space_group": "P6_3/mmc", "cell": {"a": 4.268, "c": 10.667}, "sites": [["Mg", "2b", 0, 0, 0.25], ["Cu", "2a", 0, 0, 0], ["Cu", "4f", "1/3", "2/3", 0.1308], ["Zn", "4f", "1/3", "2/3", 0.6035]]}}, "values": {"formation_energy_eV_per_atom": -0.095, "energy_above_hull_meV_per_atom": 53, "cohesive_energy_eV_per_atom": 2.82, "band_gap_eV": 0.0, "states_at_fermi_level_per_eV_per_atom": 0.22, "unenhanced_sommerfeld_coefficient_mJ_per_K2_per_mol_of_atoms": 0.52, "density_g_per_cm3": 7.04, "volume_Å3_per_atom": 13.59, "magnetic_order": "none", "dimensions_of_bonding": 3, "is_polar": false, "nearest_neighbours_Å": {"Cu–Zn": 2.44, "Mg–Cu": 2.72}, "neighbours": {"Mg": "8 Cu at 2.72 Å and 6 Zn at 2.94 Å", "Cu1": "6 Zn at 2.61 Å, 2 Mg at 2.72 Å and 6 Cu at 2.80 Å", "Cu2": "4 Zn (3 at 2.44 and 1 at 2.47 Å), 4 Cu (1 at 2.55 and 3 at 2.80 Å) and 3 Mg at 2.72 Å", "Zn": "7 Cu (3 at 2.44, 1 at 2.47 and 3 at 2.61 Å) and 3 Mg at 2.94 Å"}, "shortest_distances_of_other_pairs_Å": {"Zn–Zn": 3.15}, "lowest_mixture_of_other_formulas": [{"formula": "MgCuZn", "space_group": "Imma", "share_of_atoms": 0.5, "formation_energy_eV_per_atom": -0.208, "structure_is_from": "the Materials Project"}, {"formula": "Cu3Zn", "space_group": "Pm-3m", "share_of_atoms": 0.386, "formation_energy_eV_per_atom": -0.076, "structure_is_by_analogy": true}, {"formula": "Cu5Zn8", "space_group": "I-43m", "share_of_atoms": 0.114, "formation_energy_eV_per_atom": -0.126, "structure_is_from": "the Materials Project"}], "energy_above_that_mixture_meV_per_atom": 53}, "notes_on_the_results": {"notes": ["No lower state came from starting with parallel spins."]}, "run_times": {"relaxation_and_ground_state": ["The learned potential PET-MAD, first guess at the structure, which DFT may not use (12 atoms): 10 s on 4 vCPUs (Intel Xeon).", "r²SCAN single point, 5 runs (12 atoms): from 17 s (108 k-points, spin-polarised) to 28 s (324 k-points, spin-polarised, light settings) on 4 vCPUs (Intel Xeon), summing to 1.9 min.", "r²SCAN relaxation, 2 runs (12 atoms): 9 s (324 k-points, 4 steps) and 22 s (720 k-points, 5 steps) on 16 vCPUs (Intel Xeon).", "r²SCAN single point with band energies (12 atoms, 400 k-points, bands at 128 k-points): 20 s on 16 vCPUs (Intel Xeon).", "Together these used 22 vCPU-minutes."]}}